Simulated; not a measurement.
{"formula": "Bi5S7", "space_group": "C2/m", "property": "electric field gradients and quadrupole couplings", "method": {"name": "r²SCAN+rVV10", "program": "dft", "known_error": "In our tests on 74 crystals, 83 quadrupole couplings of various elements lay typically 10% from the measured ones, and within 25% four times in five, though small ones can be far off."}, "notes": ["The gradients are for atoms at rest. Vzz is the tensor's principal value of largest size. A coupling is the size of eQVzz/h, for the isotope's tabulated quadrupole moment Q (Stone, IAEA, INDC(NDS)-0833, 2021, and for Bi arXiv:2503.19488). A site's number counts its element's sites in the structure's order. The gradients are calculated with harder PAW data than usual, which can change the gradients at elements other than Bi by about a tenth.", "Spin–orbit coupling is left out, which can move the gradients at and beside Bi. In our tests it moved some heavy elements' by next to nothing, and Bi's in Bi₂Se₃ by over half."], "caution": "Some of these results are doubtful; see the notes after them.", "structure": {"cell": {"a": 13.099, "b": 4.137, "c": 11.818, "beta": 105.68}, "sites": [["Bi", "2a", 0, 0, 0], ["Bi", "4i", 0.1194, 0, 0.4348], ["Bi", "4i", 0.3113, 0, 0.1769], ["S", "2d", 0, 0.5, 0.5], ["S", "4i", 0.0476, 0, 0.784], ["S", "4i", 0.2695, 0, 0.6454], ["S", "4i", 0.3433, 0, 0.9571]], "relaxed_in": "r²SCAN+rVV10", "starting_structure": "a calculated one from the Alexandria database"}, "values": {"sites": {"Bi1": {"Vzz_1e21_V_per_m2": -24.3, "asymmetry": 0.12, "Vzz_axis": "at 70° to its shortest bond (to S)", "isotope": "209Bi", "quadrupole_coupling_size_MHz": 248, "highest_NQR_line_MHz": 41.2}, "Bi2": {"Vzz_1e21_V_per_m2": -12.7, "asymmetry": 0.2, "Vzz_axis": "at 89° to its shortest bond (to S)", "isotope": "209Bi", "quadrupole_coupling_size_MHz": 129, "highest_NQR_line_MHz": 21.4}, "Bi3": {"Vzz_1e21_V_per_m2": -14.4, "asymmetry": 0.76, "Vzz_axis": "at 52° to its shortest bond (to S)", "isotope": "209Bi", "quadrupole_coupling_size_MHz": 147, "highest_NQR_line_MHz": 23.3}, "S1": {"Vzz_1e21_V_per_m2": -11.8, "asymmetry": 0.24, "isotope": "33S", "quadrupole_coupling_size_MHz": 19.8, "highest_NQR_line_MHz": 9.99}, "S2": {"Vzz_1e21_V_per_m2": -4.1, "asymmetry": 0.58, "isotope": "33S", "quadrupole_coupling_size_MHz": 6.88, "highest_NQR_line_MHz": 3.63}, "S3": {"Vzz_1e21_V_per_m2": -2.02, "asymmetry": 0.09, "isotope": "33S", "quadrupole_coupling_size_MHz": 3.39, "highest_NQR_line_MHz": 1.7}, "S4": {"Vzz_1e21_V_per_m2": -1.06, "asymmetry": 0.46, "isotope": "33S", "quadrupole_coupling_size_MHz": 1.79, "highest_NQR_line_MHz": 0.924}}}, "ground_state": {"method": "r²SCAN+rVV10", "program": "dft", "energy_above_hull_meV_per_atom": 69, "magnetic_order": "none"}, "notes_on_the_results": {"notes": ["At Bi1, a coarser mesh of k-points changes the gradient by 5%.", "At Bi2, a coarser mesh of k-points changes the gradient by 7%.", "At Bi3, a coarser mesh of k-points changes the gradient by 10%.", "By Löwdin's projections, Bi1's p orbital along the axis of Vzz holds 0.82 electrons, and the two across it 0.73 each on average; Bi2's p orbital along the axis of Vzz holds 0.77 electrons, and the two across it 0.72 each on average; Bi3's p orbital along the axis of Vzz holds 0.78 electrons, and the two across it 0.72 each on average. These counts move charge from anions to cations, so they compare only between sites with like neighbours, and to about 0.03 electron. In our tests an imbalance of under 0.2 electron followed the gradient poorly.", "At S1, S2, S3 and S4, a coarser mesh of k-points may change the gradient by up to a quarter, or by 0.04 × 10²¹ V/m² where it is small."]}, "run_times": {"this_property": ["r²SCAN+rVV10 single point with electric field gradients, 2 runs (12 atoms, 800 eV cutoff): 39 s (400 k-points) and 85 s (675 k-points) on 16 vCPUs.", "r²SCAN+rVV10 single point (12 atoms, 400 k-points): 20 s on 16 vCPUs (AMD EPYC).", "Together these used 38 vCPU-minutes."]}}